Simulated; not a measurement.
{"formula": "Cu2SiS3", "space_group": "Fdd2", "property": "phonon spectrum", "method": {"name": "harmonic phonons by finite displacements in r²SCAN", "program": "The DFT code for the forces and phonopy 4.13 for the interpolation, with our own scripts for the force constants and sums", "known_error": "In our tests of r²SCAN on insulators without moments, the highest optical frequency at Γ, without any longitudinal shift, was typically 1.3% from the measured one (91 crystals) and the entropy at 298 K 1.2% (62), with nine in ten within about 6 and 4%, but one soft polar mode was 30% too low."}, "notes": ["The force constants are from frozen waves at 5 distinct wavevectors, on a superlattice that is at least 12 Å across.", "The LO–TO splitting is from Born charges and ε∞ found by perturbation theory with r²SCAN.", "The optical frequencies at Γ are without the shift of the longitudinal modes.", "The sums over the modes are given whether or not the crystal survives to each temperature, and leave out anharmonicity and thermal expansion.", "An instability between the calculated wavevectors could be missed, as could a weak one to a uniform strain.", "The Debye temperature is that of a Debye spectrum with the same mean frequency, and can lie far from the usual one, which rests on the sound waves.", "The dispersion's lines are in the reciprocal axes of the conventional cell, and run from Γ up to the wave that doubles the primitive cell. A point with * is interpolated, which is least sure for the lowest branches, and can make a real mode imaginary. At ζ = 0 the longitudinal modes have their shift for that direction.", "Wavevectors q are in the reciprocal axes of the conventional cell. After ≡ comes the shortest equivalent one.", "The remaining notes are on the crystal's structure and ground state.", "r²SCAN puts Cu's and Ag's filled d levels too high, so such a compound's gap is typically 0.6 to 1.1 eV too narrow, and can close."], "values": {"has_imaginary_modes": false, "highest_frequency_cm-1": 582, "optical_frequencies_at_gamma_cm-1": [58, 62, 70, 72, 73, 73, 76, 78, 79, 82, 89, 89, 91, 91, 96, 107, 109, 112, 114, 125, 131, 150, 151, 169, 170, 170, 175, 190, 198, 212, 212, 236, 242, 246, 257, 257, 258, 270, 276, 276, 276, 286, 290, 290, 294, 299, 301, 302, 304, 312, 325, 325, 334, 349, 350, 353, 358, 373, 377, 414, 425, 473, 492, 499, 504, 555, 563, 564, 571], "highest_longitudinal_frequency_at_gamma_cm-1": 582, "frequencies_at_zone_boundary_cm-1": {"q = (0, 1, 0)": [35, 35, 49, 49, 69, 69, 70, 70, 73, 73, 79, 79, 82, 82, 89, 89, 93, 93, 109, 109, 112, 112, 124, 124, 149, 149, 166, 166, 177, 177, 194, 194, 211, 211, 238, 238, 251, 251, 262, 262, 272, 272, 276, 276, 289, 289, 293, 293, 301, 301, 303, 303, 318, 318, 329, 329, 353, 353, 355, 355, 375, 375, 422, 422, 491, 491, 502, 502, 562, 562, 570, 570], "q = (1/2, 1/2, 1/2)": [57, 62, 66, 68, 70, 72, 74, 77, 78, 79, 82, 85, 89, 90, 94, 94, 101, 107, 109, 112, 117, 119, 129, 131, 149, 173, 178, 181, 183, 183, 188, 201, 213, 214, 217, 242, 245, 247, 256, 258, 272, 279, 280, 284, 285, 287, 290, 293, 295, 302, 304, 306, 308, 317, 323, 324, 337, 348, 351, 352, 376, 403, 405, 420, 478, 500, 501, 507, 559, 560, 566, 582], "q = (1, 0, 0) ≡ (0, 1, 1)": [66, 66, 68, 68, 71, 71, 75, 75, 76, 76, 81, 81, 86, 86, 90, 90, 100, 100, 108, 108, 117, 117, 124, 124, 176, 176, 181, 181, 186, 186, 189, 189, 214, 214, 222, 222, 249, 249, 254, 254, 267, 267, 280, 280, 282, 282, 289, 289, 297, 297, 306, 306, 313, 313, 329, 329, 350, 350, 355, 355, 396, 396, 403, 403, 498, 498, 500, 500, 566, 566, 577, 577], "q = (0, 0, 1)": [66, 66, 70, 70, 71, 71, 74, 74, 75, 75, 80, 80, 88, 88, 88, 88, 101, 101, 106, 106, 117, 117, 125, 125, 176, 176, 179, 179, 186, 186, 190, 190, 213, 213, 223, 223, 252, 252, 252, 252, 267, 267, 281, 281, 281, 281, 286, 286, 298, 298, 308, 308, 313, 313, 329, 329, 350, 350, 354, 354, 396, 396, 403, 403, 498, 498, 500, 500, 566, 566, 577, 577]}, "dispersion_cm-1": {"(ζ, 0, 0)": {"ζ = 0": [0, 0, 0, 58, 62, 70, 72, 73, 73, 77, 78, 79, 82, 89, 89, 91, 91, 96, 107, 109, 112, 114, 125, 131, 150, 151, 169, 170, 171, 175, 190, 198, 212, 212, 236, 242, 246, 257, 257, 258, 270, 276, 276, 280, 286, 290, 290, 294, 299, 302, 302, 304, 312, 325, 325, 334, 349, 350, 353, 358, 377, 387, 414, 425, 473, 492, 504, 508, 555, 563, 564, 582], "ζ = 1/2*": [49, 65, 68, 70, 71, 75, 76, 76, 80, 81, 83, 84, 89, 92, 92, 93, 100, 108, 108, 111, 112, 119, 129, 133, 157, 162, 175, 182, 182, 185, 189, 194, 209, 211, 232, 238, 248, 249, 254, 255, 272, 278, 282, 283, 284, 286, 290, 294, 295, 302, 304, 306, 306, 316, 324, 325, 341, 349, 350, 350, 385, 386, 410, 422, 482, 489, 507, 509, 561, 563, 565, 577], "ζ = 1": [66, 66, 68, 68, 71, 71, 75, 75, 76, 76, 81, 81, 86, 86, 90, 90, 100, 100, 108, 108, 117, 117, 124, 124, 176, 176, 181, 181, 186, 186, 189, 189, 214, 214, 222, 222, 249, 249, 254, 254, 267, 267, 280, 280, 282, 282, 289, 289, 297, 297, 306, 306, 313, 313, 329, 329, 350, 350, 355, 355, 396, 396, 403, 403, 498, 498, 500, 500, 566, 566, 577, 577]}, "(0, ζ, 0)": {"ζ = 0": [0, 0, 0, 58, 62, 70, 72, 73, 73, 77, 78, 79, 82, 89, 89, 91, 91, 96, 107, 109, 113, 114, 126, 131, 150, 151, 169, 170, 171, 175, 190, 198, 212, 212, 236, 242, 246, 257, 257, 258, 270, 276, 276, 276, 289, 290, 290, 294, 299, 301, 302, 305, 312, 325, 325, 334, 349, 353, 354, 358, 373, 377, 418, 425, 491, 492, 499, 504, 563, 564, 564, 571], "ζ = 1/2*": [18, 26, 45, 49, 66, 66, 70, 72, 72, 74, 76, 79, 83, 87, 88, 91, 93, 97, 108, 110, 112, 114, 125, 127, 149, 149, 166, 168, 175, 177, 192, 197, 211, 212, 237, 241, 247, 254, 260, 260, 271, 275, 276, 276, 288, 289, 293, 296, 297, 302, 303, 304, 314, 322, 327, 332, 351, 353, 354, 357, 374, 376, 419, 424, 491, 491, 500, 503, 562, 563, 567, 571], "ζ = 1": [35, 35, 49, 49, 69, 69, 70, 70, 73, 73, 79, 79, 82, 82, 89, 89, 93, 93, 109, 109, 112, 112, 124, 124, 149, 149, 166, 166, 177, 177, 194, 194, 211, 211, 238, 238, 251, 251, 262, 262, 272, 272, 276, 276, 289, 289, 293, 293, 301, 301, 303, 303, 318, 318, 329, 329, 353, 353, 355, 355, 375, 375, 422, 422, 491, 491, 502, 502, 562, 562, 570, 570]}, "(0, 0, ζ)": {"ζ = 0": [0, 0, 0, 58, 62, 70, 72, 73, 73, 77, 78, 79, 82, 89, 89, 91, 91, 96, 107, 109, 112, 114, 125, 131, 150, 151, 170, 170, 170, 175, 190, 198, 212, 212, 236, 242, 246, 257, 257, 258, 270, 276, 276, 277, 286, 290, 294, 297, 299, 301, 303, 304, 312, 325, 325, 334, 349, 350, 353, 358, 373, 396, 414, 425, 473, 492, 499, 504, 555, 564, 571, 580], "ζ = 1/2*": [47, 51, 62, 66, 66, 70, 70, 75, 76, 76, 78, 80, 82, 87, 88, 90, 93, 102, 104, 110, 110, 118, 126, 128, 153, 160, 173, 176, 177, 180, 194, 196, 213, 215, 231, 237, 247, 249, 256, 256, 270, 272, 276, 276, 285, 287, 289, 295, 299, 299, 305, 308, 311, 321, 328, 329, 348, 352, 352, 357, 380, 396, 410, 417, 483, 494, 501, 504, 559, 569, 571, 579], "ζ = 1": [66, 66, 70, 70, 71, 71, 74, 74, 75, 75, 80, 80, 88, 88, 88, 88, 101, 101, 106, 106, 117, 117, 125, 125, 176, 176, 179, 179, 186, 186, 190, 190, 213, 213, 223, 223, 252, 252, 252, 252, 267, 267, 281, 281, 281, 281, 286, 286, 298, 298, 308, 308, 313, 313, 329, 329, 350, 350, 354, 354, 396, 396, 403, 403, 498, 498, 500, 500, 566, 566, 577, 577]}}, "density_of_states": {"bin_width_cm-1": 40, "percent_of_modes": [0, 14, 16, 4, 9, 5, 10, 15, 9, 3, 3, 0, 5, 1, 5]}, "mean_frequency_cm-1": 242, "mean_frequency_by_element_cm-1": {"Cu": 117, "Si": 363, "S": 285}, "debye_temperature_of_the_mean_frequency_K": 464, "widest_gap_cm-1": 48, "branch_groups": [{"branches": 24, "range_cm-1": [0, 133], "kinetic_energy_percent": {"Cu": 80, "S": 16}}, {"branches": 36, "range_cm-1": [149, 358], "kinetic_energy_percent": {"S": 74, "Cu": 14, "Si": 12}}, {"branches": 4, "range_cm-1": [373, 425], "kinetic_energy_percent": {"Si": 50, "S": 50}}, {"branches": 4, "range_cm-1": [473, 509], "kinetic_energy_percent": {"Si": 54, "S": 46}}, {"branches": 4, "range_cm-1": [555, 582], "kinetic_energy_percent": {"Si": 63, "S": 37}}], "zero_point_energy_meV_per_atom": 45.0, "vibrational_free_energy_meV_per_atom": {"50 K": 45, "100 K": 41, "200 K": 26, "298 K": 2, "600 K": -113, "1000 K": -324}, "vibrational_entropy_J_per_K_mol_atoms": {"50 K": 3.0, "100 K": 9.0, "200 K": 19.8, "298 K": 27.9, "600 K": 44.1, "1000 K": 56.5}, "isochoric_heat_capacity_J_per_K_mol_atoms": {"50 K": 5.7, "100 K": 12.0, "200 K": 19.0, "298 K": 21.7, "600 K": 24.0, "1000 K": 24.6}, "isochoric_specific_heat_at_298_K_J_per_g_K": 0.519, "mean_on_site_force_constant_N_per_m": {"Cu": 67, "Si": 262, "S": 178}, "rms_displacement_along_one_axis_at_298_K_Å": {"Cu": 0.121, "Si": 0.082, "S": 0.089}, "rms_displacement_along_one_axis_at_0_K_Å": {"Cu": 0.053, "Si": 0.048, "S": 0.049}, "rms_displacement_by_axis_at_298_K_Å": {"Cu": {"a": 0.123, "b": 0.119, "c": 0.121}, "Si": {"a": 0.084, "b": 0.082, "c": 0.081}, "S": {"a": 0.09, "b": 0.088, "c": 0.089}}}, "structure": {"cell": {"a": 7.361, "b": 22.199, "c": 10.246}, "sites": [["Cu", "8a", 0, 0, 0], ["Cu", "8a", 0, 0, 0.4956], ["Cu", "16b", 0.0045, 0.1707, 0.4965], ["Si", "16b", 0.0182, 0.3338, 0.4975], ["S", "16b", 0.0034, 0.2429, 0.8784], ["S", "16b", 0.0082, 0.0852, 0.3734], ["S", "16b", 0.0122, 0.4145, 0.368]], "relaxed_in": "r²SCAN", "starting_structure": "a calculated one from the Alexandria database"}, "ground_state": {"method": "r²SCAN", "program": "dft", "energy_above_hull_meV_per_atom": 10, "magnetic_order": "none"}, "notes_on_the_results": {"notes": ["The zone's boundary is listed only where a wave doubles the cell. The softest mode there has 57% of its kinetic energy on Cu and 34% on S, and moves the atoms mostly along a. Cu moves furthest."]}, "run_times": {"this_property": ["r²SCAN single point (24 atoms, 72 k-points): 74 s on 4 vCPUs (Intel Xeon).", "r²SCAN single point, 165 runs: from 10 s (24 atoms, 72 k-points) to 2.0 min (48 atoms, 36 k-points) on 16 vCPUs, summing to 2.5 h.", "r²SCAN DFPT permittivity and Born charges with their ground state (24 atoms, 48 k-points, further k-points of its own for the field's response): 2.8 min on 16 vCPUs (Intel Xeon).", "phonopy, phonon spectrum and thermal properties from given force constants (24 atoms): 13 s on 4 vCPUs (Intel Xeon).", "phonopy, phonon density of states from given force constants (24 atoms): 5 s on 4 vCPUs (Intel Xeon).", "phonopy, phonon dispersion from given force constants (24 atoms): 2 s on 4 vCPUs (Intel Xeon).", "Together these used 40 vCPU-hours."]}}